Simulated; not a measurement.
{"formula": "Ba2Sr5CaRh", "space_group": "I4mm", "property": "Bader charges", "method": {"name": "r²SCAN, with Bader's analysis of the density", "program": "our DFT code", "known_error": "In our tests on over 100 crystals, our DFT code's and VASP's mean charges of an element differed by 0.01 e in the median, and by about 0.3 e at most, in perchlorates, where our DFT code's match a calculation with all the electrons."}, "notes": ["Sites are numbered by element in the order of the structure's list, and are given only where an element's atoms differ by 0.05 e or more.", "A Bader charge is not an oxidation state: in a salt it's usually smaller, and in an alloy it also counts how the atoms share the space.", "Our own script averages the atoms' charges, and gives any maximum of the density on a bond between two like atoms of a non-metal or metalloid to those atoms.", "The remaining notes are on the crystal's structure and ground state.", "r²SCAN can give a metal moments that are too large, or that the real one lacks, and can choose the wrong order."], "caution": "Some of these results are doubtful; see the notes after them.", "structure": {"cell": {"a": 8.634, "c": 12.197}, "sites": [["Ba", "4b", 0, 0.5, 0], ["Sr", "2a", 0, 0, 0.0105], ["Sr", "8c", 0.2419, 0.2419, 0.2506], ["Ca", "2a", 0, 0, 0.4817], ["Rh", "2a", 0, 0, 0.2529]], "relaxed_in": "r²SCAN", "starting_structure": "a calculated one from the Alexandria database"}, "values": {"mean_charges_e": null}, "ground_state": {"method": "r²SCAN", "program": "our DFT code", "energy_above_hull_meV_per_atom": 16, "magnetic_order": "ferromagnetic", "kind_of_order_is_decided_in_this_method": false}, "notes_on_the_results": {"notes": ["A run for this analysis departs from the ground state's: a moment differs by 0.41 μB. So one of the two isn't converged, or they are in different states. For that reason its figures, which follow, don't count as the crystal's values.", "Bader charges, in e, as each element's mean: Ba +0.43, Sr +0.44, Ca +0.07 and Rh −3.12.", "Where an element's atoms differ, their charges by site are: Sr1 +0.21 and Sr2 +0.50.", "The atoms' regions have mean volumes, in Å³, of: Ba 53.0, Sr 46.5, Ca 52.3 and Rh 63.8.", "The remaining notes are on the crystal's structure and ground state.", "The magnetic order is undecided, since a rougher run with opposed spins, which are slight within the atomic spheres, ended near or below parallel spins and wasn't followed up."]}, "run_times": {"this_property": ["Our DFT code, r²SCAN single point with Bader charges (9 atoms, 192 k-points, spin-polarised): 1.7 min on 16 vCPUs (AMD EPYC)."]}}